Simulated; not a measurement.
{"material": "amorphous Si₄₆N₃₇H₁₇ at 2.351 g/cm³", "family": "covalent amorphous films", "design": {"base": "Si", "second": "H", "second_percent": 17, "third": "N", "third_percent": 37, "fourth": null, "fourth_percent": 0, "packing": 88}, "nominal_atomic_percent": {"H": 17.0, "N": 37.0, "Si": 46.0}, "method": "One cell of this glass, which learned potentials quenched from the melt and DFT then relaxed. One cell's values scatter about the glass's. Springs hindered gas molecules from forming while it was hot, and where there is Si they also hinder any O from bonding to C or H. The density is an input. So fast a quench leaves far more dangling bonds than a real film has, and the composition may really crystallise or unmix. VASP then calculated the cells in r²SCAN+rVV10 at one k-point, without spin. A cell counts as relaxed if no force is over 0.15 eV/Å. A learned potential proposes how the ions follow a strain or a field, and directions in which it slides are pinned. That can leave one cell's modulus a fifth too high. The moduli are Voigt's averages, an upper bound. Neighbours are counted within 0.4 Å of the sum of their covalent radii but not across four-membered rings, and their means are over the atoms other than hydrogen. The mean bond length averages each kind of bond's median, and leaves out bonds to hydrogen. The formation energy is from the elements' crystals and molecules, whose runs had their own cutoff and k-meshes, with no correction. The electrons' responses are plain r²SCAN's. The spectrum is of independent electrons on a finer mesh, with the empty bands raised by HSE06's shift. The index is at 633 nm, from ε∞ in a finite field, with that spectrum's dispersion. A defect's absorption can pull a cell's index below √ε∞.", "check_against_measurements": {"summary": "Against measurements on deposited films, at their measured densities, this method's mean error, and its root-mean-square error in a change, were: Young's modulus 15% high and 31% (9 cases, and 4 with no value); index 31% high and 76% (10 cases, and 7 with no value); dielectric constant κ 4% low and 23% (13 cases, and 1 with no value). Over amorphous materials of all sorts, they were 1% high and 2% for 50 bond lengths, and 1% high and 13% for 53 coordination numbers. The index did no better than predicting no change. No formation energy or thermal conductivity was compared.", "properties": {"Young's modulus": {"bar": "missed, with an error in a change of 31%, against a bar of 22% and 143% for predicting no change", "least_change_taken_as_resolved": "37%"}, "dielectric constant κ": {"bar": "missed, with an error in a change of 23%, against a bar of 15% and 40% for predicting no change", "least_change_taken_as_resolved": "27%"}, "mean bond length": {"bar": "missed, with an error in a change of 2.7% among films, against a bar of 2% and 22% for predicting no change", "least_change_taken_as_resolved": "4%"}, "mean coordination number": {"bar": "missed, with an error in a change of 13% (15% among films), against a bar of 10% and 69% for predicting no change", "least_change_taken_as_resolved": "17%"}}, "failed": {"refractive index": "an error in a change of 76%, against a bar of 3.5% and 18% for predicting no change"}}, "atoms_in_the_cell": {"H": 19, "N": 43, "Si": 53}, "density_g_per_cm3": 2.351, "youngs_modulus_gpa": 149.313, "mean_coordination": 3.5, "mean_bond_length_angstrom": 1.874, "formation_energy_ev_per_atom": -0.628, "pressure_gpa": -3.032, "bulk_modulus_gpa": 92.846, "shear_modulus_gpa": 60.599, "failures": [], "structure_from_the_learned_potential": {"cubic_cell_side_angstrom": 11.422, "positions_angstrom": {"H": [[7.834, 6.3, 11.201], [7.028, 8.034, 3.618], [8.015, 2.939, 8.052], [10.332, 5.543, 0.043], [8.473, 2.465, 2.571], [9.361, 2.709, 5.036], [5.994, 2.274, 0.825], [7.307, 6.421, 5.186], [10.273, 7.153, 6.619], [3.319, 1.624, 5.995], [0.675, 10.772, 0.719], [4.103, 3.472, 0.024], [5.246, 4.659, 1.415], [11.236, 8.537, 2.848], [10.462, 9.546, 1.022], [9.5, 10.296, 10.528], [10.438, 1.373, 7.402], [4.014, 3.184, 7.408], [1.199, 0.747, 6.272]], "N": [[2.597, 9.885, 2.231], [2.424, 5.37, 3.517], [0.167, 5.479, 5.154], [0.881, 2.933, 10.33], [3.9, 7.439, 5.01], [7.092, 3.88, 5.369], [9.362, 11.201, 5.023], [0.719, 0.341, 9.015], [10.84, 1.562, 3.017], [9.876, 6.626, 9.356], [5.075, 9.419, 0.773], [3.646, 7.37, 7.911], [1.864, 3.011, 2.139], [9.928, 4.01, 9.402], [10.068, 3.06, 0.639], [5.394, 5.722, 6.714], [9.406, 4.699, 6.73], [3.029, 1.03, 9.272], [3.664, 7.352, 10.741], [1.637, 2.898, 7.667], [2.76, 9.988, 5.125], [0.423, 5.484, 7.894], [7.106, 10.973, 10.803], [11.339, 5.0, 2.383], [2.668, 5.175, 6.334], [2.198, 0.862, 3.273], [9.091, 5.103, 3.941], [0.329, 10.638, 4.286], [7.99, 9.312, 1.572], [5.256, 5.424, 3.857], [3.679, 7.37, 2.134], [5.057, 9.396, 9.353], [5.024, 9.709, 3.585], [2.113, 5.352, 0.62], [2.713, 10.043, 10.731], [5.229, 9.446, 6.571], [1.351, 3.017, 4.86], [9.085, 0.452, 1.055], [9.677, 1.265, 9.878], [2.682, 9.961, 7.893], [1.243, 8.112, 0.614], [2.686, 5.009, 9.302], [7.476, 5.423, 8.746]], "Si": [[6.359, 2.304, 5.688], [8.782, 0.126, 10.827], [1.028, 2.134, 3.374], [4.328, 9.173, 5.083], [2.646, 7.002, 0.698], [6.093, 11.199, 3.229], [5.803, 5.149, 8.338], [3.88, 6.316, 9.329], [6.091, 10.847, 9.336], [3.83, 6.405, 3.576], [9.365, 10.354, 1.854], [5.964, 4.317, 2.674], [1.751, 9.783, 0.725], [1.699, 4.749, 4.962], [4.717, 1.307, 9.52], [11.017, 5.382, 9.41], [3.868, 6.456, 6.457], [1.573, 1.915, 9.094], [10.908, 7.975, 0.446], [1.896, 4.627, 7.787], [4.142, 9.083, 2.221], [8.682, 4.238, 8.231], [8.184, 6.625, 9.787], [4.61, 2.095, 0.291], [6.259, 5.402, 5.29], [1.612, 4.693, 2.131], [3.253, 1.913, 2.311], [8.167, 5.387, 2.45], [8.146, 7.888, 2.646], [10.39, 0.007, 3.658], [10.049, 4.711, 1.218], [1.924, 2.065, 6.181], [6.86, 10.276, 7.066], [5.379, 2.865, 7.866], [5.261, 2.111, 3.559], [2.238, 10.918, 9.282], [10.761, 5.77, 6.62], [4.183, 9.025, 7.909], [10.656, 5.81, 3.774], [8.789, 4.045, 5.26], [10.473, 2.748, 10.407], [7.621, 0.139, 5.203], [9.725, 8.365, 9.622], [1.482, 4.66, 10.537], [1.668, 10.029, 6.481], [10.582, 9.859, 5.572], [4.17, 9.035, 10.754], [9.625, 1.918, 1.822], [10.455, 0.388, 8.519], [6.607, 10.268, 0.984], [1.968, 10.647, 3.695], [10.211, 8.097, 3.836], [9.4, 9.763, 7.717]]}}, "structure_relaxed_by_dft": {"cubic_cell_side_angstrom": 11.422, "positions_angstrom": {"H": [[7.905, 6.217, 11.212], [7.103, 8.113, 3.7], [7.98, 2.962, 8.041], [10.342, 5.51, 0.029], [8.414, 2.425, 2.562], [9.369, 2.697, 5.078], [5.995, 2.281, 0.821], [7.294, 6.495, 5.195], [10.304, 7.185, 6.632], [3.342, 1.616, 5.988], [0.638, 10.778, 0.694], [4.094, 3.505, 0.059], [5.287, 4.637, 1.435], [11.29, 8.553, 2.829], [10.475, 9.544, 1.033], [9.5, 10.262, 10.51], [10.449, 1.422, 7.383], [4.012, 3.172, 7.413], [1.203, 0.713, 6.266]], "N": [[2.592, 9.891, 2.219], [2.421, 5.362, 3.515], [0.177, 5.483, 5.16], [0.866, 2.935, 10.319], [3.888, 7.432, 5.014], [7.099, 3.915, 5.384], [9.339, 11.202, 5.001], [0.714, 0.332, 8.991], [10.815, 1.565, 2.993], [9.9, 6.639, 9.358], [5.063, 9.41, 0.769], [3.634, 7.361, 7.921], [1.848, 3.009, 2.139], [9.926, 4.018, 9.402], [10.027, 3.06, 0.632], [5.389, 5.729, 6.731], [9.408, 4.725, 6.742], [3.027, 1.027, 9.276], [3.668, 7.339, 10.744], [1.646, 2.882, 7.659], [2.759, 9.99, 5.114], [0.431, 5.465, 7.899], [7.089, 10.965, 10.797], [11.326, 4.994, 2.386], [2.675, 5.16, 6.334], [2.179, 0.862, 3.269], [9.109, 5.108, 3.962], [0.311, 10.644, 4.268], [7.998, 9.302, 1.553], [5.251, 5.422, 3.874], [3.673, 7.365, 2.135], [5.061, 9.379, 9.35], [5.03, 9.694, 3.578], [2.103, 5.345, 0.619], [2.711, 10.033, 10.72], [5.228, 9.433, 6.57], [1.357, 3.007, 4.863], [9.095, 0.429, 1.036], [9.678, 1.255, 9.866], [2.697, 9.971, 7.886], [1.251, 8.104, 0.615], [2.691, 4.998, 9.305], [7.48, 5.443, 8.773]], "Si": [[6.36, 2.342, 5.695], [8.779, 0.104, 10.806], [1.001, 2.135, 3.371], [4.324, 9.161, 5.077], [2.639, 6.994, 0.7], [6.081, 11.191, 3.208], [5.817, 5.162, 8.348], [3.874, 6.309, 9.338], [6.062, 10.846, 9.337], [3.825, 6.398, 3.576], [9.385, 10.334, 1.842], [6.001, 4.328, 2.704], [1.736, 9.793, 0.712], [1.701, 4.738, 4.964], [4.707, 1.326, 9.546], [11.025, 5.384, 9.412], [3.859, 6.453, 6.461], [1.57, 1.91, 9.093], [10.911, 7.916, 0.472], [1.903, 4.61, 7.786], [4.132, 9.074, 2.219], [8.678, 4.254, 8.239], [8.216, 6.659, 9.814], [4.598, 2.119, 0.311], [6.268, 5.443, 5.304], [1.599, 4.692, 2.132], [3.242, 1.919, 2.327], [8.177, 5.409, 2.48], [8.157, 7.905, 2.668], [10.375, 0.019, 3.651], [10.032, 4.714, 1.213], [1.937, 2.043, 6.175], [6.819, 10.3, 7.053], [5.382, 2.877, 7.887], [5.255, 2.107, 3.568], [2.238, 10.914, 9.276], [10.77, 5.784, 6.632], [4.176, 9.012, 7.913], [10.667, 5.823, 3.779], [8.806, 4.049, 5.275], [10.454, 2.752, 10.404], [7.615, 0.162, 5.171], [9.793, 8.386, 9.628], [1.484, 4.646, 10.536], [1.68, 10.013, 6.48], [10.57, 9.829, 5.548], [4.166, 9.026, 10.748], [9.583, 1.911, 1.802], [10.451, 0.416, 8.485], [6.603, 10.253, 0.974], [1.956, 10.645, 3.686], [10.25, 8.107, 3.797], [9.387, 9.773, 7.688]]}}, "run_times": ["melt and quenches on learned NEPs in LAMMPS, and an anneal on PET-MAD-S 1.6, 6 runs (111 to 115 atoms): 5,783 to 6,408 s each on 4 vCPUs (AMD EPYC).", "r²SCAN+rVV10 relaxation in VASP, 6 runs (111 to 115 atoms): 316 to 1,065 s each on 16 vCPUs (AMD EPYC, Intel Xeon).", "r²SCAN response to a field in VASP, 4 runs (111 to 115 atoms): 685 to 1,385 s each on 16 vCPUs (AMD EPYC, Intel Xeon).", "r²SCAN response to a field in VASP (again, by damped steps, as the Born charges had missed their sum rule), 2 runs (111 to 115 atoms): 4,444 to 5,120 s each on 16 vCPUs (AMD EPYC).", "r²SCAN+rVV10 force constants in VASP, 4 runs (111 to 115 atoms): 518 to 806 s each on 16 vCPUs (AMD EPYC, Intel Xeon).", "r²SCAN+rVV10 elastic constants in VASP, 6 runs (111 to 115 atoms): 725 to 1,222 s each on 16 vCPUs (AMD EPYC, Intel Xeon).", "HSE06 levels in VASP, 4 runs (111 to 115 atoms): 131 to 174 s each on 16 vCPUs (AMD EPYC, Intel Xeon).", "r²SCAN optical spectrum in VASP, 4 runs (111 to 115 atoms): 432 to 523 s each on 16 vCPUs (AMD EPYC, Intel Xeon)."]}